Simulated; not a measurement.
{"formula": "Ba2Fe2O5", "space_group": "Imma", "property": "phonon spectrum", "method": {"name": "harmonic phonons by finite displacements in r²SCAN+U", "program": "The DFT code for the forces and phonopy 4.13 for the interpolation, with our own scripts for the force constants and sums", "known_error": "In our tests of r²SCAN on magnetic insulators, mostly with a U, the highest optical frequency at Γ, without any longitudinal shift, was typically 1% from the measured one and at worst 35% (17 crystals), and the entropy, which lacks the spins' part, up to 22% too low (4)."}, "notes": ["The force constants are from frozen waves at 5 distinct wavevectors, on a superlattice that is at least 11 Å across.", "The LO–TO splitting is from Born charges and ε∞ found by perturbation theory with PBEsol+U, on the crystal as relaxed in PBEsol+U, with a U of 3.5 eV on Fe, so the longitudinal modes and the highest frequency are less sure than the rest.", "The optical frequencies at Γ are without the shift of the longitudinal modes.", "The sums over the modes are given whether or not the crystal survives to each temperature, and leave out anharmonicity, thermal expansion and the spins' part.", "An instability between the calculated wavevectors could be missed, as could a weak one to a uniform strain.", "The Debye temperature is that of a Debye spectrum with the same mean frequency, and can lie far from the usual one, which rests on the sound waves.", "The dispersion's lines are in the reciprocal axes of the conventional cell, and run from Γ up to the wave that doubles the primitive cell. A point with * is interpolated, which is least sure for the lowest branches, and can make a real mode imaginary. At ζ = 0 the longitudinal modes have their shift for that direction.", "Wavevectors q are in the reciprocal axes of the conventional cell. After ≡ comes the shortest equivalent one.", "The remaining notes are on the crystal's structure and ground state.", "In our tests on oxides, the gap in r²SCAN with a U missed measured ones by 0.5 eV on average, and was about as often too wide as too narrow.", "r²SCAN+U can choose the wrong magnetic order, or give one to a crystal that really has none."], "caution": "The crystal's structure or ground state is in some doubt; see the notes after the results.", "values": {"has_imaginary_modes": false, "highest_frequency_cm-1": 810, "optical_frequencies_at_gamma_cm-1": [86, 90, 93, 96, 104, 105, 112, 124, 128, 134, 134, 149, 150, 153, 158, 165, 170, 170, 172, 211, 216, 217, 221, 235, 239, 248, 264, 278, 282, 284, 289, 292, 302, 303, 315, 326, 331, 334, 339, 362, 391, 406, 423, 443, 484, 558, 621, 635, 636, 711, 805], "highest_longitudinal_frequency_at_gamma_cm-1": 808, "frequencies_at_zone_boundary_cm-1": {"q = (0, 0, 1) ≡ (0, 1, 0)": [48, 56, 72, 78, 95, 95, 97, 98, 104, 112, 116, 123, 129, 134, 145, 156, 157, 163, 166, 167, 185, 190, 190, 216, 221, 235, 237, 245, 261, 261, 265, 274, 289, 291, 293, 294, 300, 315, 318, 330, 348, 360, 371, 406, 425, 448, 464, 478, 593, 609, 635, 696, 711, 805], "q = (1/2, 0, 1/2)": [55, 71, 86, 90, 91, 94, 97, 105, 105, 111, 111, 134, 136, 140, 147, 158, 159, 160, 164, 186, 195, 198, 216, 217, 224, 231, 243, 245, 252, 265, 272, 276, 302, 314, 321, 326, 338, 339, 340, 347, 371, 371, 394, 395, 428, 434, 443, 452, 579, 600, 604, 634, 782, 782], "q = (0, 1/2, 1/2)": [64, 64, 75, 78, 81, 84, 100, 103, 104, 106, 106, 115, 126, 138, 141, 145, 160, 168, 172, 179, 192, 194, 214, 217, 219, 229, 233, 242, 256, 261, 269, 272, 302, 302, 307, 309, 324, 324, 333, 351, 353, 357, 374, 397, 426, 437, 470, 490, 581, 627, 630, 644, 711, 810], "q = (1/2, 1/2, 0)": [65, 65, 75, 75, 90, 90, 107, 107, 108, 108, 118, 118, 147, 147, 161, 161, 173, 173, 182, 182, 212, 212, 217, 217, 220, 220, 228, 228, 249, 249, 278, 278, 294, 294, 314, 314, 329, 329, 337, 337, 359, 359, 388, 388, 428, 428, 462, 462, 583, 583, 637, 637, 785, 785]}, "dispersion_cm-1": {"(ζ, 0, 0)": {"ζ = 0": [0, 0, 0, 86, 90, 93, 96, 104, 105, 112, 124, 128, 134, 149, 150, 151, 153, 158, 165, 170, 172, 177, 211, 216, 221, 235, 239, 248, 264, 278, 282, 284, 289, 292, 302, 303, 315, 326, 331, 334, 339, 362, 391, 394, 417, 423, 443, 484, 558, 621, 635, 636, 742, 805], "ζ = 1/2*": [62, 68, 71, 83, 86, 95, 99, 105, 110, 111, 114, 124, 147, 149, 157, 160, 161, 179, 186, 188, 210, 215, 217, 217, 218, 222, 224, 234, 235, 268, 270, 278, 284, 303, 316, 317, 321, 325, 340, 342, 356, 358, 382, 399, 418, 434, 460, 465, 575, 603, 613, 650, 785, 786], "ζ = 1": [48, 56, 72, 78, 95, 95, 97, 98, 104, 112, 116, 123, 129, 134, 145, 156, 157, 163, 166, 167, 185, 190, 190, 216, 221, 235, 237, 245, 261, 261, 265, 274, 289, 291, 293, 294, 300, 315, 318, 330, 348, 360, 371, 406, 425, 448, 464, 478, 593, 609, 635, 696, 711, 805]}, "(0, ζ, 0)": {"ζ = 0": [0, 0, 0, 86, 90, 93, 96, 104, 106, 112, 124, 128, 134, 149, 150, 150, 153, 165, 170, 170, 172, 203, 211, 216, 217, 225, 235, 239, 248, 264, 278, 282, 284, 289, 292, 302, 303, 315, 331, 334, 339, 361, 362, 406, 423, 443, 456, 484, 558, 635, 636, 683, 711, 805], "ζ = 1/2*": [31, 35, 55, 81, 87, 94, 96, 102, 105, 112, 125, 128, 137, 138, 140, 153, 154, 165, 169, 169, 179, 196, 202, 215, 216, 231, 235, 244, 255, 264, 272, 279, 280, 291, 294, 300, 300, 316, 322, 334, 344, 361, 367, 406, 424, 446, 460, 481, 572, 627, 634, 690, 711, 805], "ζ = 1": [48, 56, 72, 78, 95, 95, 97, 98, 104, 112, 116, 123, 129, 134, 145, 156, 157, 163, 166, 167, 185, 190, 190, 216, 221, 235, 237, 245, 261, 261, 265, 274, 289, 291, 293, 294, 300, 315, 318, 330, 348, 360, 371, 406, 425, 448, 464, 478, 593, 609, 635, 696, 711, 805]}, "(0, 0, ζ)": {"ζ = 0": [0, 0, 0, 86, 90, 93, 96, 105, 105, 112, 124, 128, 134, 134, 150, 153, 158, 160, 168, 170, 170, 172, 211, 217, 221, 235, 239, 248, 264, 278, 282, 284, 289, 291, 299, 303, 315, 326, 331, 334, 339, 362, 391, 396, 406, 442, 443, 484, 593, 621, 635, 636, 711, 808], "ζ = 1/2*": [64, 67, 70, 78, 82, 83, 99, 103, 104, 105, 112, 113, 128, 138, 140, 146, 158, 160, 177, 182, 196, 196, 205, 214, 225, 229, 238, 240, 250, 261, 274, 276, 296, 300, 303, 319, 320, 325, 332, 351, 353, 357, 383, 387, 433, 433, 469, 489, 597, 602, 635, 649, 711, 810], "ζ = 1": [48, 56, 72, 78, 95, 95, 97, 98, 104, 112, 116, 123, 129, 134, 145, 156, 157, 163, 166, 167, 185, 190, 190, 216, 221, 235, 237, 245, 261, 261, 265, 274, 289, 291, 293, 294, 300, 315, 318, 330, 348, 360, 371, 406, 425, 448, 464, 478, 593, 609, 635, 696, 711, 805]}}, "density_of_states": {"bin_width_cm-1": 50, "percent_of_modes": [1, 12, 15, 13, 11, 11, 12, 6, 6, 3, 0, 3, 4, 1, 1, 2, 1]}, "mean_frequency_cm-1": 278, "mean_frequency_by_element_cm-1": {"Ba": 113, "Fe": 245, "O": 357}, "debye_temperature_of_the_mean_frequency_K": 534, "widest_gap_cm-1": 63, "branch_groups": [{"branches": 48, "range_cm-1": [0, 495], "kinetic_energy_percent": {"O": 52, "Ba": 25, "Fe": 23}}, {"branches": 4, "range_cm-1": [558, 696], "kinetic_energy_percent": {"O": 85, "Fe": 15}}, {"branches": 2, "range_cm-1": [711, 810], "kinetic_energy_percent": {"O": 92}}], "zero_point_energy_meV_per_atom": 51.7, "vibrational_free_energy_meV_per_atom": {"50 K": 51, "100 K": 49, "200 K": 36, "298 K": 15, "600 K": -90, "1000 K": -287}, "vibrational_entropy_J_per_K_mol_atoms": {"50 K": 2.0, "100 K": 7.1, "200 K": 17.2, "298 K": 24.9, "600 K": 40.7, "1000 K": 53.1}, "isochoric_heat_capacity_J_per_K_mol_atoms": {"50 K": 4.4, "100 K": 10.8, "200 K": 17.9, "298 K": 20.9, "600 K": 23.7, "1000 K": 24.5}, "isochoric_specific_heat_at_298_K_J_per_g_K": 0.404, "mean_on_site_force_constant_N_per_m": {"Ba": 124, "Fe": 261, "O": 149}, "rms_displacement_along_one_axis_at_298_K_Å": {"Ba": 0.08, "Fe": 0.077, "O": 0.096}, "rms_displacement_along_one_axis_at_0_K_Å": {"Ba": 0.035, "Fe": 0.041, "O": 0.062}, "rms_displacement_by_axis_at_298_K_Å": {"Ba": {"a": 0.084, "b": 0.074, "c": 0.081}, "Fe": {"a": 0.068, "b": 0.088, "c": 0.072}, "O": {"a": 0.095, "b": 0.093, "c": 0.098}}}, "structure": {"cell": {"a": 5.795, "b": 15.535, "c": 5.885}, "sites": [["Ba", "8h", 0, 0.1163, 0.5003], ["Fe", "4a", 0, 0, 0], ["Fe", "4e", 0, 0.25, 0.0528], ["O", "4c", 0.25, 0.25, 0.25], ["O", "8g", 0.25, 0.0078, 0.25], ["O", "8h", 0, 0.1375, 0.9451]], "relaxed_in": "r²SCAN+U (U = 2.5 eV on Fe)", "starting_structure": "a calculated one from the Materials Project"}, "ground_state": {"method": "r²SCAN+U", "program": "dft", "energy_above_hull_meV_per_atom": 22, "magnetic_order": "antiferromagnetic"}, "notes_on_the_results": {"notes": ["The zone's boundary is listed only where a wave doubles the cell. The softest mode there has 65% of its kinetic energy on Ba, 18% on O and 16% on Fe, and moves the atoms mostly along c.", "The forces are those of its calculated antiferromagnetic order at 0 K.", "The remaining notes are on the crystal's structure and ground state.", "The crystal's relaxation began in space group Ima2 with 18 atoms in the primitive cell, and ended within 0.03 Å of the higher symmetry of space group Imma.", "The crystal lies 22 meV per atom above another structure of this formula, one from the Materials Project in space group P2_1/c."]}, "run_times": {"this_property": ["r²SCAN+U single point, 81 runs (spin-polarised): from 23 s (36 atoms, 60 k-points) to 2.2 min (72 atoms, 30 k-points) on 16 vCPUs (AMD EPYC), summing to 93 min.", "PBEsol+U single point (36 atoms, 18 k-points, spin-polarised): 28 s on 4 vCPUs (AMD EPYC).", "PBEsol+U relaxation, 2 runs (36 atoms, spin-polarised): 30 s (18 k-points, 7 steps) and 34 s (80 k-points, 2 steps) on 16 vCPUs (AMD EPYC).", "PBEsol+U single point with band energies, 3 runs (36 atoms, 80 k-points, spin-polarised): from 50 s (bands at 13 k-points) to 85 s (bands at 48 k-points) on 16 vCPUs (AMD EPYC), summing to 3.4 min.", "PBEsol+U DFPT permittivity and Born charges with their ground state (36 atoms, 32 k-points, further k-points of its own for the field's response, spin-polarised): 2.4 min on 16 vCPUs (AMD EPYC).", "phonopy, phonon spectrum and thermal properties from given force constants (18 atoms): 7 s on 4 vCPUs (AMD EPYC).", "phonopy, phonon density of states from given force constants (18 atoms): 4 s on 4 vCPUs (AMD EPYC).", "phonopy, phonon dispersion from given force constants (18 atoms): 1 s on 4 vCPUs (AMD EPYC).", "Together these used 27 vCPU-hours."]}}